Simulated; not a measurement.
{"formula": "C8H2Mn2O6", "space_group": "R-3", "property": "magnetic ordering temperature, exchange couplings and magnons", "method": {"name": "r²SCAN+rVV10 fit to collinear orders' energies, with a classical Monte Carlo", "program": "The DFT code and UppASD 6.0.2", "known_error": "On insulators in our tests, it came within a quarter of the measured ordering temperature for 8 of 17, and was mostly too high."}, "notes": ["The couplings are from the energies of collinear orders, with the relaxed crystal held. 10 runs were made, in cells of up to 108 atoms. The k-meshes have 4 to 8 points.", "The Curie–Weiss temperature is much rougher than an ordering temperature, and can have the wrong sign where couplings compete.", "A coupling's neighbours are the number of such pairs that an atom of its first site has, on average.", "With the same couplings, quantum spins S would have mean-field and Curie–Weiss temperatures (S + 1)/S times as large as these classical ones.", "For Cr, Mn, Fe and Ni, r²SCAN's couplings are about 1.2 to 2.2 times too strong (judging by Alaei et al., arXiv:2504.15764). Classical spins order too low, which partly hides that in the temperature.", "The remaining notes are on the crystal's structure and ground state.", "Without a U, the gap in r²SCAN+rVV10 of a compound with moments on an open d shell can be several times too narrow.", "r²SCAN+rVV10 can choose the wrong magnetic order, or give one to a crystal that really has none."], "caution": "Some of these results are doubtful; see the notes after them.", "values": {"neel_temperature_K": null, "mean_field_temperature_K": 103, "curie_weiss_temperature_K": -103, "model_keeps_the_order": true, "magnon_bandwidth_meV": 11, "fastest_magnon_speed_km_per_s": 3.8, "mean_spins_with_what_they_induce_μB": {"Mn": 5.0}, "chief_couplings": [{"pair": "Mn–Mn", "distance_Å": 3.03, "neighbours": 2, "spins": "opposed", "J_meV": -13.3}]}, "structure": {"cell": {"a": 26.201, "c": 7.004}, "sites": [["Mn", "18f", 0.0276, 0.3822, 0.3642], ["H", "18f", 0.0287, 0.5254, 0.6638], ["C", "18f", 0.0067, 0.4605, 0.8815], ["C", "18f", 0.0099, 0.5548, 0.9243], ["C", "18f", 0.016, 0.4222, 0.748], ["C", "18f", 0.016, 0.5144, 0.8118], ["O", "18f", 0.0082, 0.3728, 0.8105], ["O", "18f", 0.0203, 0.6057, 0.8445], ["O", "18f", 0.0312, 0.4383, 0.5779]], "relaxed_in": "r²SCAN+rVV10", "starting_structure": "a measured one from the Crystallography Open Database"}, "ground_state": {"method": "r²SCAN+rVV10", "program": "dft", "energy_above_hull_meV_per_atom": 270, "magnetic_order": "antiferromagnetic"}, "notes_on_the_results": {"notes": ["They are fitted to E = −Σ J e·e over pairs of unit vectors, so a positive J favours parallel spins. There are 4 couplings, out to 7.3 Å, which take in those of longer bonds. Of the couplings, 3 are too small to tell from none, and taken as none. The fit misses the energies by 1.1 meV per spin, where those energies span 28 meV per spin. So large a misfit could hide weak couplings that matter, so the results are rough.", "All of one atom's couplings add up to: Mn +26.7 meV. In such a sum each counts as positive where it favours this order. In the model, parallel spins lie 27 meV per spin above this order, with the structure held.", "In the model this order is stable against every small turn, so no spiral, canting or other order lies lower.", "In a classical Monte Carlo (UppASD) it orders at 2.7 K, against 103 K in mean field. Its couplings of over a twentieth of the strongest join the spins only into chains. The Monte Carlo's figure then rests on what little holds the order together, and on the shape of the sample that was simulated, so it isn't given as a value. Whether and where the real crystal orders would also depend on quantum fluctuations and on the anisotropy, which is left out.", "The magnons are from linear spin-wave theory without anisotropy. The long waves' speed in the slowest direction couldn't be settled."]}, "run_times": {"this_property": ["r²SCAN+rVV10 single point, 10 runs (spin-polarised): from 20 s (54 atoms, 7 k-points) to 79 s (108 atoms, 4 k-points) on 16 vCPUs, summing to 7.8 min.", "UppASD, classical Heisenberg Monte Carlo temperature scan with the model's ground state and spin waves (12 spins and 12 couplings per cell, supercells of some thousands of spins): 54 s on 16 vCPUs (AMD EPYC).", "Together these used 2.3 vCPU-hours."]}}